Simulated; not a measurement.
{"formula": "VO(PO4)", "space_group": "Cc", "property": "surface energy and band edges", "of": {"face": "(0 2 1)", "terminations": ["O, with O at 0.58 Å, VP (out of VP2) at 1.11 Å, O at 1.24 Å, O at 1.40 Å and O at 2.37 Å beneath it as cut", "O, with O at 0.60 Å, P (out of VP2) at 1.07 Å, 2 O at 1.30 Å and VO at 2.37 Å beneath it as cut"]}, "method": {"name": "r²SCAN on a slab", "program": "dft"}, "notes": ["The cut isn't flat, but goes round some atoms.", "The cut breaks 7.5 V–O (1.88 to 1.89 Å) bonds per nm², for the two new faces together.", "The slab's two sides differ, so its energy and stress are their means, and any pair of numbers is in the order of the terminations.", "The slab is bare and stoichiometric. A learned potential (PET-OMat) chose its cut.", "The remaining notes are on the crystal's structure and ground state.", "In our tests on thirteen oxides of pentavalent V, the gap in r²SCAN was from 13% narrower than the measured one to 30% wider, and more often wider."], "caution": "Some of these results are doubtful; see the notes after them.", "values": {"mean_surface_energy_J_per_m2": null, "ionisation_energy_eV": null, "electron_affinity_eV": null}, "structure": {"cell": {"a": 7.241, "b": 6.946, "c": 7.253, "beta": 116.2}, "sites": [["V", "4a", 0, 0.2308, 0], ["P", "4a", 0.2084, 0.3753, 0.7094], ["O", "4a", 0.0482, 0.4936, 0.0433], ["O", "4a", 0.0989, 0.2445, 0.7983], ["O", "4a", 0.1932, 0.1548, 0.1932], ["O", "4a", 0.3059, 0.2461, 0.6056], ["O", "4a", 0.3739, 0.4956, 0.8789]], "relaxed_in": "r²SCAN", "starting_structure": "a calculated one from the Materials Project", "slab": {"atoms": 84, "thickness_A": 18.4, "surface_cell": {"a": 7.24, "b": 7.39, "gamma": 93.2}}}, "ground_state": {"method": "r²SCAN", "program": "dft", "energy_above_hull_meV_per_atom": 0, "magnetic_order": "none"}, "notes_on_the_results": {"notes": ["As cut, the slab has an electric field inside, from a polar cut or from charge that passes between its sides, and it wasn't relaxed. Another termination of this face needn't have one. Such a field tilts a slab's levels, and makes its energy depend on its thickness. So its figures are unreliable, and none is given as a value."], "on_the_method": {"known_error": "None applies, since it gives no value."}}, "run_times": {"this_property": ["The learned potential PET-OMat, first guess at the structure, which DFT may not use (14 atoms): 14 s on 4 vCPUs (Intel Xeon).", "The learned potential PET-OMat, screening and relaxations of candidate slabs, 6 runs (at most 128 atoms): from 2.6 min (1 face) to 9.0 min (12 faces) on 16 vCPUs, summing to 29 min.", "r²SCAN single point, 19 runs: from 9 s (28 atoms, 36 k-points) to 8.8 min (140 atoms, 48 k-points, cell with vacuum) on 16 vCPUs (AMD EPYC), summing to 40 min.", "r²SCAN single point, 7 runs: from 10 s (14 atoms, 60 k-points) to 34 s (42 atoms, 9 k-points, cell with vacuum) on 4 vCPUs (AMD EPYC), summing to 2.1 min.", "r²SCAN single point, 2 runs (14 atoms): 12 s (63 k-points) and 2.4 min (1,232 k-points) on 4 vCPUs (Intel Xeon).", "r²SCAN relaxation in a fixed cell, 2 runs (9 k-points, cell with vacuum): 27 s (42 atoms, 7 steps) and 46 s (70 atoms, 8 steps) on 16 vCPUs (AMD EPYC).", "r²SCAN single point with band energies (70 atoms, 9 k-points, bands at 20 k-points, cell with vacuum): 52 s on 16 vCPUs (AMD EPYC).", "r²SCAN single point with band energies, 2 runs (14 atoms, bands at 1 k-point): 7 s (45 k-points) and 11 s (75 k-points) on 4 vCPUs (AMD EPYC).", "HSE06 single point with band energies (14 atoms, 75 k-points, bands at 1 k-point): 15 s on 16 vCPUs (AMD EPYC).", "HSE06 single point (42 atoms, 4 k-points, cell with vacuum): 33 s on 16 vCPUs (AMD EPYC).", "Together these used 20 vCPU-hours.", "These runs were for 8 cuts of its faces together."]}}